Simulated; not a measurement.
{"formula": "Sn2SF2", "space_group": "C2/m", "property": "spin–orbit splittings at the band edges", "method": {"name": "r²SCAN with spin–orbit coupling", "program": "dft", "known_error": "In our tests on 11 semiconductors with no atom heavier than tellurium, r²SCAN's split-off energies were typically 5% under the measured ones (in Carrier and Wei, arXiv:cond-mat/0403409), while its gaps are usually too narrow, and its spin splittings have had only one test against measurement (Sakano et al., arXiv:1205.3005)."}, "notes": ["The bands, and so the gap, were made self-consistent with spin–orbit coupling, with no atom moved.", "The crystal has an inversion, which with time reversal keeps every level twofold, so no band's spins are split.", "Coordinates of k are in the reciprocal axes of the conventional cell.", "The remaining notes are on the crystal's structure and ground state.", "The gap in r²SCAN+rVV10 is typically 20 to 30% too narrow, by our tests."], "values": {"r²SCAN_gap_without_the_coupling_eV": 1.73, "r²SCAN_gap_with_the_coupling_eV": 1.71, "valence_top_at": "zone-boundary point k = (1, 0, 0)", "conduction_bottom_at": "near k = (0, 0.71, 0.5)", "valence_spin_splitting_meV": 0, "valence_spin_splitting_coefficient_α_eV_Å": 0, "conduction_spin_splitting_meV": 0, "conduction_spin_splitting_coefficient_α_eV_Å": 0}, "structure": {"cell": {"a": 9.154, "b": 7.815, "c": 5.634, "beta": 89.08}, "sites": [["Sn", "4g", 0, 0.2409, 0], ["Sn", "4i", 0.2849, 0, 0.5497], ["S", "4i", 0.1808, 0, 0.1233], ["F", "8j", 0.1286, 0.1885, 0.6412]], "relaxed_in": "r²SCAN+rVV10", "starting_structure": "a calculated one from the Open Quantum Materials Database"}, "ground_state": {"method": "r²SCAN+rVV10", "program": "dft", "energy_above_hull_meV_per_atom": 51, "magnetic_order": "none"}, "notes_on_the_results": {"notes": ["Without the coupling, neither edge is a threefold level that lies clear of the other bands, so no split-off energy is given."]}, "run_times": {"this_property": ["r²SCAN single point, 2 runs (10 atoms): 8 s (48 k-points) and 17 s (180 k-points) on 4 vCPUs (Intel Xeon).", "r²SCAN single point with band energies, 3 runs (10 atoms, 48 k-points): from 10 s (bands at 11 k-points) to 20 s (bands at 37 k-points) on 4 vCPUs (Intel Xeon), summing to 48 s.", "r²SCAN+SOC single point with band energies (10 atoms, 48 k-points, with a search for the band edges over many further k-points): 14 s on 16 vCPUs (Intel Xeon).", "Together these used 8.6 vCPU-minutes."]}}